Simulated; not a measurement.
{"series": "Responses to fields and strains: Fluorite oxides with 4 Eu on cation sites and 2 anion vacancies, in a cell of 32 formula units, stress-free", "what_changes": "the host", "about": "These values are gathered from the members' own records, and the series may have further members that aren't given here. A pair of members is compared in the methods that have both. The methods disagree on it if two put it in opposite orders, each by more than any stated margin, and it's otherwise too close to tell if one is within that margin. Signs are counted likewise. A percentage is null where the mean size is within the margin. Agreement between methods doesn't show that they're right.", "quantities": [{"quantity": "the polar phase's mean static permittivity", "methods_and_checks": ["DFT, for one domain at 0 K, from structures that the learned potential PET-MAD proposed. Each functional has its own relaxations. Against measurements, the static permittivity of stress-free cells in r²SCAN+rVV10 had errors of −31 to +145% (8 values) in HfO2 and its alloys and −11 to +27% (6 values) in ZrO2 and its alloys."], "members": [{"member": "Hf0.5Zr0.5O2", "r²SCAN+rVV10": 24.3, "r²SCAN": 24.9, "PBEsol": 25.9, "LDA": 24.7, "HSE06": 24.3}, {"member": "HfO2", "r²SCAN+rVV10": 22.2, "r²SCAN": 22.6, "PBEsol": 23.8, "LDA": 22.7, "HSE06": 22.0}, {"member": "ZrO2", "note": "Its own record lists a doubt. Of two searches for the stress-free polar phase, before any neutral vacancy was added, the less distorted cell was kept, which lay 17% of the way to another phase or variant. The other, at 44%, was 22 meV per formula unit lower in r²SCAN+rVV10.", "r²SCAN+rVV10": 27.2, "r²SCAN": 27.3, "PBEsol": 28.2, "LDA": 35.1, "HSE06": 26.1}], "agreement": {"margin": 0.3, "all methods": {"on_each_member's_sign": {"agree": 3, "disagree": 0}, "on_each_pair's_order": {"agree": 3, "disagree": 0}}, "r²SCAN against r²SCAN+rVV10": {"on_each_member's_sign": {"agree": 3, "disagree": 0}, "on_each_pair's_order": {"agree": 3, "disagree": 0}, "mean_difference": 0.367, "mean_absolute_difference_as_percent_of_the_mean_size": 1.5, "mean_absolute_difference_in_changes_between_members_as_percent_of_their_mean_size": 10.0}, "PBEsol against r²SCAN+rVV10": {"on_each_member's_sign": {"agree": 3, "disagree": 0}, "on_each_pair's_order": {"agree": 3, "disagree": 0}, "mean_difference": 1.4, "mean_absolute_difference_as_percent_of_the_mean_size": 5.7, "mean_absolute_difference_in_changes_between_members_as_percent_of_their_mean_size": 12.0}, "LDA against r²SCAN+rVV10": {"on_each_member's_sign": {"agree": 3, "disagree": 0}, "on_each_pair's_order": {"agree": 3, "disagree": 0}, "mean_difference": 2.93, "mean_absolute_difference_as_percent_of_the_mean_size": 11.9, "mean_absolute_difference_in_changes_between_members_as_percent_of_their_mean_size": 150.0}, "HSE06 against r²SCAN+rVV10": {"on_each_member's_sign": {"agree": 3, "disagree": 0}, "on_each_pair's_order": {"agree": 3, "disagree": 0}, "mean_difference": -0.433, "mean_absolute_difference_as_percent_of_the_mean_size": 1.8, "mean_absolute_difference_in_changes_between_members_as_percent_of_their_mean_size": 22.0}}}, {"quantity": "the polar phase's e33, in C/m²", "methods_and_checks": ["DFT, for one domain at 0 K, from structures that the learned potential PET-MAD proposed. Each functional has its own relaxations. Signs are for an axis along the polarisation, as counted from the fluorite structure. This quantity wasn't checked against measurements in HfO2 or ZrO2."], "members": [{"member": "Hf0.5Zr0.5O2", "r²SCAN": -0.71, "PBEsol": -0.75, "LDA": -0.98, "HSE06": -0.63}, {"member": "HfO2", "r²SCAN": -0.83, "PBEsol": -0.75, "LDA": -0.92, "HSE06": -0.78}, {"member": "ZrO2", "note": "Its own record lists a doubt. Of two searches for the stress-free polar phase, before any neutral vacancy was added, the less distorted cell was kept, which lay 17% of the way to another phase or variant. The other, at 44%, was 22 meV per formula unit lower in r²SCAN+rVV10.", "r²SCAN": -0.9, "PBEsol": -1.03, "LDA": -0.43, "HSE06": -0.8}]}, {"quantity": "the polar phase's d33 with its plane clamped, in pm/V", "methods_and_checks": ["DFT, for one domain at 0 K, from structures that the learned potential PET-MAD proposed. Each functional has its own relaxations. Signs are for an axis along the polarisation, as counted from the fluorite structure. This quantity wasn't checked against measurements in HfO2 or ZrO2."], "members": [{"member": "Hf0.5Zr0.5O2", "r²SCAN": -1.73, "PBEsol": -1.89, "LDA": -2.49, "HSE06": -1.47}, {"member": "HfO2", "r²SCAN": -2.05, "PBEsol": -1.72, "LDA": -2.22, "HSE06": -1.87}, {"member": "ZrO2", "note": "Its own record lists a doubt. Of two searches for the stress-free polar phase, before any neutral vacancy was added, the less distorted cell was kept, which lay 17% of the way to another phase or variant. The other, at 44%, was 22 meV per formula unit lower in r²SCAN+rVV10.", "r²SCAN": -2.42, "PBEsol": -2.84, "LDA": -1.02, "HSE06": -2.09}]}, {"quantity": "the tetragonal phase's mean static permittivity", "methods_and_checks": ["DFT, for one domain at 0 K, from structures that the learned potential PET-MAD proposed. Each functional has its own relaxations. Against measurements, the static permittivity of stress-free cells in r²SCAN+rVV10 had errors of −31 to +145% (8 values) in HfO2 and its alloys and −11 to +27% (6 values) in ZrO2 and its alloys."], "members": [{"member": "Hf0.5Zr0.5O2", "note": "In r²SCAN+rVV10 it's nearer to the cubic phase than to the tetragonal one. In every method the tetragonal cell has distorted with the cell's own period, and only 62% of the Hf and Zr that could have eight bonds keep them. That can halve its permittivity.", "r²SCAN+rVV10": 30.3, "r²SCAN": 33.4, "PBEsol": 32.6, "LDA": 28.6, "HSE06": 30.2}, {"member": "HfO2", "note": "In every method the tetragonal cell has distorted with the cell's own period, and only 33 to 52% of the Hf and Zr that could have eight bonds keep them. That can halve its permittivity.", "r²SCAN+rVV10": 29.6, "r²SCAN": 30.6, "PBEsol": 31.4, "LDA": 34.3, "HSE06": 29.4}, {"member": "ZrO2", "note": "In r²SCAN, PBEsol and HSE06 the tetragonal cell has distorted with the cell's own period, and only 71 to 76% of the Hf and Zr that could have eight bonds keep them. That can halve its permittivity. In r²SCAN+rVV10 the tetragonal cell would deform if it were wholly free, so its permittivity is only that of a held cell. The other methods weren't tested for that.", "PBEsol": 37.5, "LDA": 35.6, "HSE06": 36.5}]}, {"quantity": "the monoclinic phase's mean static permittivity", "methods_and_checks": ["DFT, for one domain at 0 K, from structures that the learned potential PET-MAD proposed. Each functional has its own relaxations. Against measurements, the static permittivity of stress-free cells in r²SCAN+rVV10 had errors of −31 to +145% (8 values) in HfO2 and its alloys and −11 to +27% (6 values) in ZrO2 and its alloys."], "members": [{"member": "Hf0.5Zr0.5O2", "r²SCAN+rVV10": 18.5, "r²SCAN": 19.0, "PBEsol": 19.4, "LDA": 18.4, "HSE06": 18.3}, {"member": "HfO2", "r²SCAN+rVV10": 17.4, "r²SCAN": 17.9, "PBEsol": 18.4, "LDA": 17.5, "HSE06": 17.2}, {"member": "ZrO2", "r²SCAN+rVV10": 19.7, "r²SCAN": 20.2, "PBEsol": 20.6, "LDA": 19.3, "HSE06": 19.5}], "agreement": {"margin": 0.2, "all methods": {"on_each_member's_sign": {"agree": 3, "disagree": 0}, "on_each_pair's_order": {"agree": 3, "disagree": 0}}, "r²SCAN against r²SCAN+rVV10": {"on_each_member's_sign": {"agree": 3, "disagree": 0}, "on_each_pair's_order": {"agree": 3, "disagree": 0}, "mean_difference": 0.5, "mean_absolute_difference_as_percent_of_the_mean_size": 2.7, "mean_absolute_difference_in_changes_between_members_as_percent_of_their_mean_size": 0.0}, "PBEsol against r²SCAN+rVV10": {"on_each_member's_sign": {"agree": 3, "disagree": 0}, "on_each_pair's_order": {"agree": 3, "disagree": 0}, "mean_difference": 0.933, "mean_absolute_difference_as_percent_of_the_mean_size": 5.0, "mean_absolute_difference_in_changes_between_members_as_percent_of_their_mean_size": 4.3}, "LDA against r²SCAN+rVV10": {"on_each_member's_sign": {"agree": 3, "disagree": 0}, "on_each_pair's_order": {"agree": 3, "disagree": 0}, "mean_difference": -0.133, "mean_absolute_difference_as_percent_of_the_mean_size": 1.1, "mean_absolute_difference_in_changes_between_members_as_percent_of_their_mean_size": 21.7}, "HSE06 against r²SCAN+rVV10": {"on_each_member's_sign": {"agree": 3, "disagree": 0}, "on_each_pair's_order": {"agree": 3, "disagree": 0}, "mean_difference": -0.2, "mean_absolute_difference_as_percent_of_the_mean_size": 1.1, "mean_absolute_difference_in_changes_between_members_as_percent_of_their_mean_size": 0.0}}}]}